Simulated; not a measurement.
{"formula": "Mg2Rh5GaB2", "space_group": "P4/mbm", "property": "core-level shift in X-ray photoemission", "of": {"line": "Mg 2p", "reference": "magnesium, in space group 194"}, "method": {"name": "r²SCAN without spin–orbit coupling, with a core electron lifted to the Fermi level on one atom in a supercell of 60 atoms, and the valence electrons relaxed (ΔSCF). Our own script subtracts the reference crystal's result", "program": "VASP 6.6.1", "known_error": "In our tests on 43 lines of metals it missed the measured shifts by 0.3 eV on average, and Pd's and Pt's in intermetallics were about 0.6 too high."}, "notes": ["A positive shift is a higher binding energy than the reference's. The initial-state part is from the level's depth in the ground state, and the screening part is positive where the hole is screened less well than in the reference. Satellites, vibrations and surfaces are left out.", "The level's depth is from the crystal's own cell, and the screening part from two runs of the supercell with the same settings, with the hole and without. There the hole's atom is a species of its own, and the others may have softer PAW files.", "The reference was calculated at its measured structure."], "structure": {"cell": {"a": 9.333, "c": 2.91}, "sites": [["Mg", "4g", 0.1758, 0.6758, 0], ["Rh", "2c", 0, 0.5, 0.5], ["Rh", "8j", 0.0711, 0.2152, 0.5], ["Ga", "2a", 0, 0, 0], ["B", "4g", 0.3736, 0.8736, 0]], "relaxed_in": "r²SCAN", "starting_structure": "a calculated one from the Materials Cloud three-dimensional crystals database, as copied in the data set Massive Atomic Diversity"}, "values": {"binding_energy_from_the_fermi_level_eV": 49.07, "binding_energy_shift_eV": -0.43, "initial_state_part_eV": -1.0, "screening_part_eV": 0.57, "counted_from": "the Fermi level", "reference_counted_from": "the Fermi level"}, "ground_state": {"method": "r²SCAN", "program": "our DFT code", "energy_above_hull_meV_per_atom": 0, "magnetic_order": "none"}, "run_times": {"this_property": ["VASP, r²SCAN ground state with its core levels, 2 runs: 19 s (2 atoms, 5,733 k-points) and 5.1 min (20 atoms, 352 k-points) on 16 vCPUs (AMD EPYC).", "VASP, r²SCAN ΔSCF core-level binding energy from a ground state and a core-hole run, 2 runs: 2.1 min (36 atoms, 48 k-points) and 6.6 min (60 atoms, 36 k-points) on 16 vCPUs (AMD EPYC).", "Together these used 3.7 vCPU-hours.", "Its runs, timed or not, include those on its reference."]}}